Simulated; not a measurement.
{"formula": "Zr5Si3", "space_group": "P6_3/mcm", "property": "the elastic constants, and the bulk, shear and Young's moduli, in a hybrid", "method": {"name": "small strains in a hybrid, starting from the crystal as relaxed in B3LYP", "program": "dft", "run_in": "B3LYP", "as_run": ["The DFT code strained the relaxed crystal in B3LYP. Its stresses are corrected for a coarse k-mesh by runs of r²SCAN. r²SCAN has next to no gap there, so that correction is rough. With unscreened exchange a metal's shear constants may be further off."], "in_general": "The crystal is strained slightly along each independent direction, in the hybrid that relaxed it and its own magnetic order. Each cell's atoms are relaxed on a coarse k-mesh, and r²SCAN's change of stress on a fine one corrects for that, except in a magnetic or correlated insulator, or where a strain nearly closes r²SCAN's gap. The moduli are Hill's means at 0 K. The DFT code relaxes the crystal and each strained cell's atoms, and gives the stresses. Our own scripts combine them and fit the constants."}, "caution": "Some of these results are doubtful; see the notes after them.", "structure": {"cell": {"a": 8.041, "c": 5.617}, "sites": [["Zr", "4d", "1/3", "2/3", 0], ["Zr", "6g", 0.2554, 0, 0.25], ["Si", "6g", 0.6134, 0, 0.25]], "relaxed_in": "B3LYP", "starting_structure": "a measured one from the Crystallography Open Database"}, "values": {"bulk_modulus_in_GPa": 128, "shear_modulus_in_GPa": 83, "Young's_modulus_in_GPa": 205}, "notes_on_the_results": {"notes": ["The DFT code strained the relaxed crystal in B3LYP. Its stresses are corrected for a coarse k-mesh by runs of r²SCAN. r²SCAN has next to no gap there, so that correction is rough. With unscreened exchange a metal's shear constants may be further off.", "Elastic constants in GPa (atoms relaxed under strains of about 2%, x along a and y in the plane of a and b): C₁₁ = 253, C₁₂ = 91.1, C₁₃ = 56.7, C₃₃ = 242, C₄₄ = 77.3.", "A polycrystal, by Hill's mean: bulk modulus 128 GPa, shear modulus 82.9 GPa, Young's modulus 205 GPa, Poisson's ratio 0.23.", "With 80 k-points on the coarse mesh in place of 45, the bulk and shear moduli are 128 and 84.1 GPa, and single strains' stiffnesses move by up to 4%.", "Held at the hybrid's lattice and not its own, and with its atoms relaxed, r²SCAN gives a bulk modulus of 123 GPa and a shear modulus of 84.0 GPa."], "on_the_method": {"caveats": ["With 80 k-points on the coarse mesh in place of 45, the bulk and shear moduli are 128 and 84.1 GPa, and single strains' stiffnesses move by up to 4%."]}}, "run_times": {"this_calculation": ["r²SCAN relaxation in a fixed cell for the elastic constants, 5 runs (16 atoms, 490 k-points): from 28 s to 2.3 min (both of those: 5 steps) on 16 vCPUs, summing to 6.2 min.", "B3LYP relaxation in a fixed cell for the elastic constants, 4 runs (16 atoms, 45 k-points, 4 steps): 2.1 to 6.1 min each on 16 vCPUs, summing to 15 min.", "r²SCAN single point for the elastic constants, 8 runs (16 atoms): from 6 s (45 k-points) to 29 s (80 k-points) on 4 vCPUs, summing to 1.9 min.", "r²SCAN single point for the elastic constants, 4 runs (16 atoms, 490 k-points): 6 to 34 s each on 16 vCPUs, summing to 76 s.", "B3LYP single point for the elastic constants, 2 runs (16 atoms, 80 k-points): 63 to 66 s each on 16 vCPUs (AMD EPYC).", "B3LYP single point for the elastic constants, 2 runs (16 atoms, 80 k-points): 1.8 to 1.9 min each on 32 vCPUs (Intel Xeon).", "Together these used 8.6 vCPU-hours."]}}